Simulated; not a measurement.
{"formula": "Ag2HPO4", "space_group": "P3_112", "property": "band gap under pressure", "method": {"name": "r²SCAN, from cells of slightly less and more volume with the shape and atoms relaxed, at 0 K", "program": "dft", "known_error": "In our tests of r²SCAN on nine mostly stiff crystals without moments, the gap's dE/d ln V was on average 1.0 eV from the measured one and its dE/dP 7 meV per GPa, though a soft crystal's error per GPa can be many times that."}, "notes": ["The remaining notes are on the crystal's structure and ground state.", "r²SCAN puts Cu's and Ag's filled d levels too high, so such a compound's gap is typically 0.8 to 1.5 eV too narrow, and can close."], "caution": "Some of these results are doubtful; see the notes after them.", "values": {"gap_slope_with_pressure_meV_per_GPa": 19.9, "gap_slope_with_log_volume_eV": -1.52, "least_direct_gap_slope_with_log_volume_eV": -1.17, "hydrostatic_bulk_modulus_GPa": 76.3}, "structure": {"cell": {"a": 6.319, "c": 8.628}, "sites": [["Ag", "3a", 0.0695, 0.9305, "1/3"], ["Ag", "3a", 0.8003, 0.1997, "1/3"], ["H", "3b", 0.352, 0.648, "5/6"], ["P", "3a", 0.4923, 0.5077, "1/3"], ["O", "6c", 0.1778, 0.4687, 0.8819], ["O", "6c", 0.4065, 0.1466, 0.7466]], "relaxed_in": "r²SCAN", "starting_structure": "a measured one from the Crystallography Open Database"}, "ground_state": {"method": "r²SCAN", "program": "dft", "energy_above_hull_meV_per_atom": 4, "band_gap_eV": 1.75, "magnetic_order": "none"}, "notes_on_the_results": {"notes": ["With 2% less and more volume (steps of 0.02 in ln V), and the shape and atoms relaxed, the pressure changes by +1.61 and −1.45 GPa, which is a bulk modulus of 76.3 GPa. Each 1% of volume changes a by 0.53% and c by −0.06%.", "The r²SCAN gap changes by +30 meV when squeezed and by −30 meV when stretched, so dE/d ln V is −1.52 eV and dE/dP is 19.9 meV per GPa.", "The least direct gap changes by +23 meV when squeezed and by −24 meV when stretched, so its dE/d ln V is −1.17 eV and its dE/dP is 15.3 meV per GPa.", "Its elastic constants didn't settle whether the structure is mechanically stable, and these results are for it with its symmetry kept."]}, "run_times": {"this_property": ["r²SCAN relaxation in a fixed cell, 5 runs (24 atoms, 180 k-points): from 19 s (2 steps) to 37 s (6 steps) on 16 vCPUs (AMD EPYC), summing to 2.3 min.", "r²SCAN single point with band energies, 3 runs (24 atoms, 48 k-points, bands at 33 k-points): 11 to 13 s each on 16 vCPUs (AMD EPYC), summing to 36 s.", "Together these used 47 vCPU-minutes."]}}